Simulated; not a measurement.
{"material": "amorphous Sb₁₇Te₄₇Se₃₆", "family": "infrared chalcogenide glasses", "design": {"base": "Te", "second": "Se", "second_percent": 36, "third": "Sb", "third_percent": 17, "fourth": null, "fourth_percent": 0}, "nominal_atomic_percent": {"Sb": 17.0, "Se": 36.0, "Te": 47.0}, "method": "One cell of this glass. A learned potential (a NEP) made a melt of about 100 atoms at 1400 K. The DFT code then cooled it on r²SCAN+rVV10's own forces, from 1200 to 300 K at 14 K/ps under 0.3 GPa, at Γ, with large-core PAW datasets, a cutoff of 300 eV, a smearing of 0.15 eV, steps of 10 fs and a loose convergence of the electrons. It then relaxed the atoms and the volume at 0 K, with its usual datasets. One cell's values scatter about the glass's. The load was chosen to bring six trial glasses near their measured densities when a learned potential cooled them. So fast a quench leaves more disorder than a real glass has, and the composition may really crystallise or unmix. The DFT code calculated the cells in r²SCAN+rVV10 at Γ, without spin. A cell counts as relaxed if no force is over 0.15 eV/Å. A learned potential proposes how the ions follow a strain or a field, and directions in which it slides are pinned. That can leave one cell's modulus a fifth too high. The moduli are Voigt's averages, an upper bound. Neighbours are counted within 0.4 Å of the sum of their covalent radii but not across four-membered rings, and their means are over the atoms. The mean bond length averages each kind of bond's median. The formation energy is from the elements' crystals, in the same build and at the same cutoff but on their own k-meshes, with no correction. The electrons' responses are plain r²SCAN's. ε∞ and the Born charges are by perturbation theory, on a shifted 2×2×2 mesh. The spectrum is the DFT code's, of independent electrons on a 2×2×2 mesh, with the empty bands raised by HSE06's shift. Tauc's line is fitted where α is 100,000 to 400,000 per cm. The index is at 1550 nm, from that spectrum alone. The index leaves out the defects' absorption, below the Tauc gap or under 0.25 eV in r²SCAN. From that cut up to the foot of the range of Tauc's fit, or to 0.2 eV above the cut if that is higher, ε₂ is capped by a curve of Tauc's form, (1 − cut/E)², which is scaled to meet the spectrum there, so that ε₂ falls to zero with no step. That shape is a choice. The cut, and the share of ε₂ that the cap keeps, are the whole glass's. A nearly gapless cell's index can be a fifth from the others'. In plain r²SCAN this cell's gap is 0.67 eV at Γ, but 0.48 eV on the spectrum's mesh, so a gap at Γ overstates its band gap.", "check_against_measurements": "None of these values has been checked against measurements.", "atoms_in_the_cell": {"Sb": 18, "Se": 37, "Te": 48}, "density_g_per_cm3": 5.336, "youngs_modulus_gpa": null, "mean_coordination": 2.272, "mean_bond_length_angstrom": 2.692, "formation_energy_ev_per_atom": -0.006, "static_dielectric_constant": 28.531, "refractive_index": 3.837, "tauc_gap_ev": 0.874, "bulk_modulus_gpa": null, "shear_modulus_gpa": null, "electronic_dielectric_constant": 13.903, "hse06_gap_between_levels_at_gamma_ev": 0.953, "failures": [], "structure_relaxed_by_dft": {"cubic_cell_side_angstrom": 15.179, "positions_angstrom": {"Sb": [[9.974, 12.628, 1.886], [10.914, 0.924, 6.489], [5.334, 14.489, 1.163], [2.907, 9.493, 2.562], [1.287, 11.167, 10.636], [8.411, 3.959, 10.398], [9.932, 0.156, 10.291], [6.444, 12.818, 8.789], [12.146, 0.955, 14.666], [8.472, 1.148, 15.074], [8.423, 12.673, 5.702], [12.693, 7.257, 13.469], [10.903, 10.766, 13.573], [4.095, 14.598, 12.593], [9.26, 2.713, 3.689], [2.481, 14.24, 8.546], [13.835, 3.696, 12.639], [2.078, 6.392, 0.783]], "Se": [[8.904, 2.528, 7.151], [13.138, 11.18, 12.258], [12.517, 5.757, 11.347], [11.396, 3.148, 13.455], [10.666, 3.197, 1.489], [2.17, 8.753, 10.16], [7.758, 1.492, 10.856], [8.236, 9.996, 0.482], [10.657, 12.573, 4.378], [2.324, 8.709, 14.922], [7.003, 14.281, 14.376], [8.192, 13.149, 10.616], [6.166, 4.451, 9.133], [14.694, 9.315, 6.931], [3.257, 15.051, 6.137], [0.348, 9.309, 3.246], [11.867, 9.839, 0.634], [13.229, 15.09, 2.677], [10.598, 6.702, 14.981], [4.702, 11.913, 1.141], [11.633, 2.735, 4.797], [5.398, 6.426, 6.016], [7.321, 15.008, 4.902], [4.813, 14.725, 9.627], [7.493, 4.075, 12.88], [3.564, 7.012, 2.791], [14.612, 1.333, 14.192], [11.641, 2.45, 10.66], [2.57, 11.686, 8.376], [5.434, 10.699, 10.029], [1.656, 14.891, 11.75], [10.217, 8.574, 12.393], [14.4, 5.442, 14.487], [9.521, 0.022, 2.051], [3.213, 0.05, 15.04], [0.187, 5.304, 4.098], [6.916, 11.804, 3.738]], "Te": [[9.886, 6.076, 7.121], [12.479, 5.982, 5.994], [12.443, 12.552, 7.915], [1.254, 12.231, 14.322], [11.449, 5.585, 1.899], [0.17, 5.462, 8.5], [10.387, 7.295, 9.551], [2.807, 5.092, 9.58], [3.418, 11.621, 12.621], [5.921, 10.385, 14.693], [9.403, 9.933, 9.117], [13.717, 9.769, 9.299], [6.414, 9.326, 3.98], [3.473, 9.959, 5.489], [7.091, 5.264, 1.63], [2.475, 1.871, 3.213], [7.501, 9.852, 11.356], [8.177, 5.302, 4.217], [6.82, 6.817, 8.107], [4.515, 2.545, 11.941], [12.491, 2.54, 8.244], [3.349, 3.239, 7.049], [12.728, 12.214, 1.276], [0.661, 3.342, 6.49], [6.42, 2.487, 1.435], [4.293, 3.527, 4.381], [6.988, 0.803, 7.22], [14.763, 7.157, 2.225], [0.34, 14.848, 1.463], [12.616, 8.698, 5.606], [14.771, 0.807, 8.43], [1.205, 12.696, 3.217], [0.37, 3.496, 2.275], [5.462, 7.635, 11.832], [3.328, 4.054, 13.982], [3.646, 13.34, 4.318], [15.095, 9.916, 13.601], [2.116, 2.099, 10.623], [7.057, 6.451, 13.701], [10.685, 14.381, 12.844], [13.675, 13.953, 9.971], [15.03, 7.584, 10.666], [14.416, 12.575, 5.878], [2.762, 6.224, 12.343], [7.914, 9.596, 6.833], [3.133, 7.496, 6.599], [8.432, 8.127, 2.294], [14.001, 0.056, 5.148]]}}, "notes_on_the_results": {"why_null": "Values of youngs_modulus_gpa, bulk_modulus_gpa and shear_modulus_gpa that aren't known to be sound are left out."}, "run_times": ["melt and quench on a learned NEP in LAMMPS, and an anneal on PET-MAD-S 1.6, of which only 4 hot melts are used here, 6 runs (97 to 103 atoms): 973 to 1,121 s each on 4 vCPUs (AMD EPYC).", "r²SCAN+rVV10 dynamics in the DFT code, for one of a quench's four stages, 16 runs (97 to 103 atoms): 179 to 260 s each on one H100.", "r²SCAN+rVV10 relaxation, 4 runs (97 to 103 atoms): 138 to 414 s each on 8 vCPUs (AMD EPYC).", "r²SCAN optical spectrum and HSE06 levels in the DFT code, 4 runs (97 to 103 atoms): 151 to 448 s each on 16 vCPUs (AMD EPYC, Intel Xeon).", "r²SCAN+rVV10 elastic constants in the DFT code, with the ions' moves proposed by the learned potential PET-MAD-S 1.6, 4 runs (97 to 103 atoms): 305 to 466 s each on 16 vCPUs (AMD EPYC, Intel Xeon).", "r²SCAN response to a field in the DFT code, 4 runs (97 to 103 atoms): 25 to 40 s each on one H100.", "r²SCAN+rVV10 force constants in the DFT code, with no result: 127 s on 16 vCPUs (Intel Xeon).", "r²SCAN+rVV10 force constants in the DFT code, along moves proposed by the learned potential PET-MAD-S 1.6, 3 runs (97 to 103 atoms): 178 to 391 s each on 16 vCPUs (Intel Xeon)."]}